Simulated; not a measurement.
{"formula": "Ca2Pd2Cu", "space_group": "Fdd2", "property": "electric field gradients and quadrupole couplings", "method": {"name": "r²SCAN", "program": "our DFT code", "known_error": "In our tests on 74 crystals, 83 quadrupole couplings of various elements lay typically 10% from the measured ones, and within 25% four times in five, though small ones can be far off."}, "notes": ["The gradients are for atoms at rest. Vzz is the tensor's principal value of largest size. A coupling is the size of eQVzz/h, for the isotope's tabulated quadrupole moment Q (Stone, IAEA, INDC(NDS)-0833, 2021).", "The gradient at Pd is what is left of large parts that cancel. In our repeats of gradients over 0.3 × 10²¹ V/m² that passed our other checks, our DFT code's and VASP's sizes differed by over a quarter at 3 of 36 sites of Pd and 12 of 55 of Pt."], "caution": "Some of these results are doubtful; see the notes after them.", "structure": {"cell": {"a": 9.693, "b": 15.383, "c": 5.54}, "sites": [["Ca", "16b", 0.0795, 0.2016, 0], ["Pd", "16b", 0.0782, 0.1265, 0.4995], ["Cu", "8a", 0, 0, 0.2429]], "relaxed_in": "r²SCAN", "starting_structure": "a calculated one, made by putting other elements into a structure from the Materials Project or the Crystallography Open Database and relaxing it with the learned potential PET-OMat"}, "values": {"sites": {"Ca": {"Vzz_1e21_V_per_m2": 2.14, "asymmetry": 0.83, "isotope": "43Ca", "quadrupole_coupling_size_MHz": 2.11, "highest_NQR_line_MHz": 0.419}, "Pd": {"Vzz_1e21_V_per_m2": -12.7, "asymmetry": 0.3, "isotope": "105Pd", "quadrupole_coupling_size_MHz": 203, "highest_NQR_line_MHz": 59.9}, "Cu": {"Vzz_1e21_V_per_m2": -4.45, "asymmetry": 0.09, "Vzz_axis": "at 19° to its shortest bond (to Pd)", "isotope": "63Cu", "quadrupole_coupling_size_MHz": 23.7, "highest_NQR_line_MHz": 11.9}}}, "ground_state": {"method": "r²SCAN", "program": "our DFT code", "energy_above_hull_meV_per_atom": 16, "magnetic_order": "none"}, "notes_on_the_results": {"notes": ["Among the atoms of Cu, Vzz lies along 2 different directions.", "By Löwdin's projections, Cu's d orbitals hold 9.77 electrons, and dxy + dx²−y² − (dxz + dyz)/2 − dz² is +0.03, with z along the axis of Vzz. These counts move charge from anions to cations, so they compare only between sites with like neighbours, and to about 0.03 electron. A positive imbalance makes Vzz more positive, but uneven p orbitals, which aren't counted, often outweigh it.", "At Ca and Pd, a coarser mesh of k-points may change the gradient by up to a quarter, or by 0.04 × 10²¹ V/m² where it is small.", "Where the asymmetry is near 1, Vzz's sign and axis say little.", "The remaining notes are on the crystal's structure and ground state.", "The crystal lies 16 meV per atom above another structure of this formula, one built by analogy with a form of Ca₂Pd₂Ag, in space group Immm."]}, "run_times": {"this_property": ["Our DFT code, r²SCAN single point with electric field gradients, 2 runs (10 atoms): 23 s (1,152 k-points) and 43 s (2,025 k-points) on 16 vCPUs (AMD EPYC).", "Our DFT code, r²SCAN single point (10 atoms, 500 k-points): 99 s on 4 vCPUs (Intel Xeon).", "Together these used 24 vCPU-minutes."]}}